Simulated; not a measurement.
{"formula": "Os2Si3", "space_group": "Pbcn", "property": "point defect", "of": {"defect": "In on Si's site", "site": ["Si", "8d", 0.1324, 0.3965, 0.397]}, "method": {"name": "DD-RSH-CAM supercell at one k-point, with the atoms held where r²SCAN left them after a search in PBEsol, and corrected for its size", "program": "VASP 6.6.1, with our DFT code for the band gap and the permittivities, and pydefect 0.10.1 for the correction", "known_error": "Four deep acceptors' levels were 0.4 to 1.2 eV deeper than measured."}, "notes": ["This method can miss carriers that trap themselves on low-spin Co in its oxides, so it may miss one on Os here, and a shallow level may in truth be deep.", "Only the nearest neighbours are listed, so longer bonds may be left out.", "A shallow level's depth isn't the hybrid's own, since the model takes its mass and permittivity from the study in r²SCAN.", "The remaining notes are on the crystal's structure and ground state.", "In an intermetallic compound, boride, carbide or silicide of a transition metal, the gap in r²SCAN can be too wide as well as too narrow."], "caution": "Some of these results are doubtful; see the notes after them.", "values": {"host_band_gap_eV": 1.17, "stable_charges": [0, -1], "transition_levels": [{"charges": "0/-1", "above_valence_band_eV": 0.0, "below_conduction_band_eV": 1.17, "kind": "shallow acceptor"}]}, "structure": {"cell": {"a": 11.188, "b": 8.963, "c": 5.591}, "sites": [["Os", "4c", 0, 0.0374, 0.25], ["Os", "4c", 0, 0.577, 0.25], ["Os", "8d", 0.2449, 0.1871, 0.2377], ["Si", "8d", 0.0742, 0.2048, 0.9427], ["Si", "8d", 0.1324, 0.3965, 0.397], ["Si", "8d", 0.1804, 0.0636, 0.5895]], "relaxed_in": "r²SCAN", "starting_structure": "a calculated one from the Materials Project"}, "ground_state": {"method": "r²SCAN", "program": "our DFT code", "energy_above_hull_meV_per_atom": 0, "magnetic_order": "none"}, "notes_on_the_results": {"notes": ["Charges from +1 to −1 were calculated, in a supercell of 80 atoms whose images lie 10.6 Å apart. There, at one mean-value k-point, away from Γ, VASP relaxed ten defect structures with PBEsol, and then, with r²SCAN, the best at each charge that the defect held. A relaxation stops, often at its first step in the second functional, once it is predicted to gain under 4 meV more in the first or 8 meV in the second, and that gain is counted. One that runs out of steps may have up to 50 meV left. The size correction (after Kumagai and Oba) uses a static permittivity of 43 to 65 by axis. Of three sites it is on the one that is lowest at a charge of −1, by 0.35 and 0.51 eV in PBEsol. Its other charges were started only there, and on another site its levels may differ.", "VASP then ran DD-RSH-CAM on three of the defect's structures and on the perfect cell, with the atoms held. Those are the states that were stable in r²SCAN or might become so, and the hybrid hasn't tested any other charge. The valence-band top is the perfect cell's highest level, moved by r²SCAN's step from its k-point to the true top, and the gap of 1.2 eV is DD-RSH-CAM's by our DFT code. These values leave out spin–orbit coupling, which narrows the ground state's gap by 0.09 eV. DD-RSH-CAM's share of exact exchange falls from 100% at short range to 6% at long range, which is the inverse of the crystal's electronic permittivity, and is half way between at 0.3 Å. Where a band edge is made of d levels whose shell isn't full, DD-RSH-CAM's gap can be far too wide: by 1 to 3 eV in the monoxides from MnO to NiO (Liu et al., 2020, J. Phys.: Condens. Matter 32, 015502). In our tests it is 0.7 eV too wide in TiO₂, whose shell is empty, and in LiCoO₂, whose cobalt has no moment, it is 6.5 eV where HSE06 gives 4.2.", "As the Fermi level rises through the gap, the defect's charge goes from 0 to −1. (0/−1) is shallow: no deeper state of its hole was found, and a hydrogen-like model with a calculated band mass of 0.33 free-electron masses binds it by under 0.01 eV. No positive state was found to be stable in the gap (though the crossing (+1/−1) lies only 0.04 eV inside the valence band).", "Counting from the valence-band top, the study from r²SCAN's energies, in HSE06's gap of 1.4 eV, has (0/−1) shallow, under 0.01 eV from the valence-band top by a hydrogen-like model.", "At a charge of −1, it has 4 Os at 2.50 to 2.68 Å and 4 Si at 2.81 to 3.00 Å, where Si had 4 Os at 2.34 to 2.48 Å and 4 Si at 2.73 to 3.13 Å.", "In DD-RSH-CAM some of the charge is in a band at a charge of 0, so that state is left out.", "These further numbers aren't settled. A state at a charge of 0 isn't counted, since some of the charge is in a band. If it is counted, then by DD-RSH-CAM's own states, at +1, 0 and −1, (0/−1) lies 0.03 eV inside the valence band. The energy of so spread a hole depends on the cell. At its one k-point, the perfect crystal's highest filled level lies 0.22 eV below the valence-band top, and the hole gains up to 0.11 eV by exchange with itself.", "The remaining notes are on the crystal's structure and ground state.", "Learned potentials relaxed some other structures of this formula and put them higher, and DFT didn't calculate them, so one may still be lower."]}, "run_times": {"this_property": ["Our DFT code, r²SCAN DFPT permittivity and Born charges with their ground state (40 atoms, 54 k-points, 200-point k-mesh for the density and further k-points of its own for the field's response): 3.1 min on 16 vCPUs (AMD EPYC).", "Our DFT code, RPA@r²SCAN dielectric matrix at one q-point with its ground state (40 atoms, 2 k-points, 2,339 empty bands, 100 eV screening cutoff): 3.5 min on 16 vCPUs (Intel Xeon).", "Our DFT code, DD-RSH-CAM single point (40 atoms, 45 k-points): 2.4 min on 32 vCPUs (AMD EPYC).", "Our DFT code, DD-RSH-CAM's screened stand-in single point with band energies (40 atoms, 45 k-points, bands at 2 k-points): 6.9 min on 32 vCPUs (Intel Xeon).", "Our DFT code, r²SCAN single point (40 atoms, 16 k-points): 29 s on 4 vCPUs (Intel Xeon).", "Our DFT code, HSE06 single point with band energies (40 atoms, 45 k-points, bands at 2 k-points): 3.7 min on 32 vCPUs (AMD EPYC).", "Our DFT code, r²SCAN single point with band energies (40 atoms, 32 k-points, bands at 4 k-points): 13 s on 16 vCPUs (Intel Xeon).", "Our DFT code, r²SCAN DFPT Γ-point phonons, permittivity and Born charges with their ground state (40 atoms, 54 k-points, 200-point k-mesh for the density and further k-points of its own for the field's response): 5.1 min on 16 vCPUs (AMD EPYC).", "pydefect, finite-size charge corrections, 12 runs: 2 to 3 s each on 4 vCPUs, summing to 26 s.", "Its runs, timed or not, include those on the perfect crystal, and the semilocal search for the defect's structures."]}}